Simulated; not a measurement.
{"material": "amorphous Sn₇₈Al₂₂ oxide", "nominal_atomic_percent": {"Al": 7.61, "O": 65.4, "Sn": 26.99}, "how_its_cells_were_made": "The learned potential PET-MAD-S 1.6 cooled 6 melts of about 103 atoms (starting temperature 3200 to 3600 K) at 70 to 78 K/ps, with its pressure corrected to DFT's, to 45% of their starting temperature, and then to 300 K in a few ps. VASP, in r²SCAN+rVV10 without spin, then relaxed each glass's atoms and volume at 0 K. Springs kept the hot anions from pairing. So fast a quench leaves more disorder than a real glass has, and the composition may really crystallise or unmix.", "cell": "Number 6 of 6. One cell's values scatter about the glass's.", "atoms_in_the_cell": {"Al": 8, "O": 68, "Sn": 28}, "structure": {"method": "A learned potential's quench, last relaxed in r²SCAN+rVV10 by our DFT code.", "cubic_cell_side_angstrom": 10.843, "positions_angstrom": {"Al": [[0.95, 0.7, 5.41], [6.71, 0.8, 3.46], [7.32, 7.23, 8.39], [4.53, 5.01, 10.26], [10.39, 7.7, 6.15], [1.51, 3.59, 4.04], [7.43, 8.98, 5.34], [0.01, 3.89, 6.24]], "O": [[3.38, 6.58, 4.4], [1.28, 6.35, 10.27], [7.66, 5.52, 7.93], [6.47, 5.31, 4.72], [0.6, 0.04, 8.68], [0.81, 7.47, 4.91], [10.13, 3.36, 1.56], [9.05, 0.61, 8.04], [10.18, 8.46, 10.38], [8.91, 3.66, 6.19], [6.74, 10.18, 6.48], [3.24, 3.76, 3.46], [10.02, 6.05, 1.47], [10.07, 8.34, 2.51], [1.04, 9.94, 4.06], [3.24, 0.9, 2.04], [4.47, 10.77, 7.59], [9.06, 0.26, 10.56], [4.66, 2.18, 0.14], [10.12, 5.95, 6.48], [7.24, 7.36, 6.39], [9.25, 8.73, 5.33], [8.86, 2.93, 9.2], [10.66, 0.31, 2.17], [6.07, 8.21, 4.36], [1.76, 4.17, 5.73], [6.35, 1.95, 8.03], [0.27, 2.03, 6.53], [0.61, 2.38, 10.26], [5.69, 2.3, 2.85], [3.04, 0.46, 10.14], [8.88, 6.09, 4.05], [2.22, 3.93, 0.71], [10.65, 8.09, 7.83], [6.2, 10.7, 9.98], [7.15, 1.76, 5.04], [7.48, 2.13, 0.43], [3.54, 4.08, 9.11], [0.37, 4.07, 7.99], [7.94, 8.9, 8.59], [2.31, 7.07, 1.84], [3.96, 6.62, 10.03], [1.49, 9.46, 0.63], [7.41, 7.84, 1.93], [4.56, 5.53, 6.99], [2.47, 2.03, 8.1], [10.6, 3.49, 4.41], [1.96, 10.29, 6.28], [4.34, 9.01, 0.7], [6.15, 4.29, 10.08], [4.54, 4.7, 1.15], [7.72, 6.71, 10.14], [2.77, 8.75, 8.95], [10.05, 0.57, 4.95], [5.6, 7.79, 8.42], [9.92, 5.28, 9.9], [1.21, 5.08, 3.01], [2.06, 6.14, 7.51], [1.9, 1.75, 4.28], [7.71, 10.12, 3.91], [5.06, 0.44, 4.54], [3.94, 8.2, 6.33], [4.29, 2.64, 5.89], [8.37, 1.57, 2.88], [7.46, 4.62, 1.67], [5.96, 10.59, 2.06], [5.18, 6.67, 2.54], [3.44, 9.28, 3.31]], "Sn": [[1.78, 10.41, 2.25], [0.35, 6.1, 8.5], [10.76, 6.58, 3.25], [3.16, 3.85, 7.11], [2.69, 2.49, 10.17], [9.7, 9.95, 3.63], [8.96, 7.6, 0.69], [3.91, 1.91, 3.8], [5.11, 6.7, 5.4], [8.15, 5.49, 5.96], [9.02, 2.27, 4.7], [4.66, 0.2, 0.52], [2.55, 7.92, 0.06], [10.66, 2.02, 8.47], [2.52, 8.61, 4.94], [7.12, 6.08, 2.89], [3.67, 7.13, 8.08], [0.38, 4.63, 0.53], [7.62, 1.33, 9.4], [9.44, 1.61, 1.15], [5.7, 1.2, 6.35], [6.03, 3.3, 1.17], [2.56, 10.7, 8.23], [6.02, 9.7, 8.27], [5.3, 8.71, 2.51], [9.79, 9.76, 8.97], [3.34, 5.57, 2.57], [8.03, 4.69, 9.72]]}}, "density": {"method": "The volume that VASP's r²SCAN+rVV10 gave after the learned potential's quench.", "known_error": "It was 4% from the measured density (root mean square) in 45 oxide glasses and dense films.", "g_per_cm3": 6.03}, "thermal_conductivity": {"method": "Calculated by the harmonic theory of Allen and Feldman, in r²SCAN+rVV10 without spin, by our plane-wave PAW DFT code. That relaxed the cell's atoms again at its volume, to 0.003 eV/Å, and found its force constants by perturbation theory, at 500 eV and Γ. They were interpolated to 4×4×4 wavevectors, with the long-ranged forces of the Born charges. A mode's diffusivity sums its couplings to the others by the heat flux, and we gave that sum's delta function a Gaussian's standard deviation of 1.2 meV, which is four spacings of the lower half of the modes. The modes have Bose–Einstein statistics, and the structure is frozen at every temperature. Anharmonicity, the long free paths of sound waves, any electrons' heat and a film's interfaces are left out.", "known_error": "It usually reads low, and it failed its check on films. For about 55 bulk oxide glasses at room temperature, it gave a median 0.8 of the measured value, and 0.65 to 1.1 for eight in ten. About a quarter of those were measured as diffusivities, which we multiplied by our own heat capacities. For 19 oxide and nitride films the median was 0.8 too, but that range was 0.5 to 1.6, and it predicted the changes between one laboratory's films no better than assuming none. In–Zn and In–Ga–Zn oxides read 0.45 to 0.75, and no oxide of Hf or Zr could be checked. Other temperatures are nearly unchecked, and the cold values can be much lower still, as Si₃N₄'s was at 100 K.", "cautions": ["Some of these results are doubtful; see the notes after them."], "at_300_k_w_per_m_k": 0.836, "along_x_y_and_z_at_300_k_w_per_m_k": [0.852, 0.856, 0.798], "by_temperature_w_per_m_k": {"100 K": 0.425, "150 K": 0.581, "200 K": 0.695, "250 K": 0.777, "300 K": 0.836, "400 K": 0.91, "500 K": 0.951, "600 K": 0.976}, "notes_on_the_results": {"cautions": ["In this cell, some interpolated modes away from Γ are imaginary, and are left out."]}}, "dielectric_response": {"method": "Perturbation theory in r²SCAN+rVV10 by our DFT code, on a shifted 2×2×2 mesh, with the ions' part from the harmonic modes at Γ. One soft mode can dominate that part in a cell.", "known_error": "These weren't themselves checked against measurements. In 356 oxide cells both constants were a median 2% above those of a method in VASP, whose static constant erred by about 25% against measured oxides. That one was 1.6 to 1.8 times too high for five of nine films with much La or Zr, and only 0.4 to 0.6 of the four highest measured constants, those of Nb₂O₅, SrTa₂O₆, LaLuO₃ and a bismuth borate.", "electronic_dielectric_constant": 4.04, "static_dielectric_constant": 19.9, "mean_born_charges_e": {"Al": 2.96, "O": -2.03, "Sn": 4.09}}, "run_times": ["r²SCAN+rVV10 relaxation, perturbation theory with a field and Allen–Feldman sums in our DFT code (104 atoms): 658 s on 16 vCPUs (AMD EPYC)."]}